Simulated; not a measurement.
{"property": "migration barrier of a dopant or an impurity", "host": "AlN", "host_structure": "wurtzite", "guest": "Na", "defect": "interstitial Na", "charge": 1, "unpaired_electrons": 0, "choice_of_charge": "Only this charge was tried. It needn't be the stable one at a given Fermi level.", "definition": "The highest point of the lowest path that was found on which the guest can travel without end in at least one direction, counted from the defect's lowest form (a form is a relaxed local minimum), at a fixed charge and spin. As for diffusion in equilibrium, the path needn't pass through that form, though a guest that starts there has to get out of it first. The guest may take a host atom's site while that atom stays beside it (within 3.3 Å for the lowest form, unless the path has a lower one, and about 4.7 Å on the way, or 0.3 Å more in the larger cell). It leaves out the energy to form the defect, and any trapping at others.", "method": "Plane-wave PAW DFT in our DFT code, on the host's r²SCAN lattice, with the supercell fixed and all atoms free. Forms were relaxed from many starts and joined by climbing-image elastic bands, in r²SCAN at 420 eV, in 96 sites with one mean-value k-point. The search then went on from its low forms and hops in 300 sites with the Γ point. In all it took 102 relaxations and 58 bands in r²SCAN. r²SCAN's barrier is from single points on the deciding structures, at 520 eV with one mean-value k-point. HSE06's adds to each of those the change from r²SCAN to HSE06 in the 96-site cell, where both relaxed the forms and the bands. HSE06 had no search of its own. The barrier has no spin polarisation. Single points at 420 eV, with the searches' k-points, then tested the lowest form and the highest saddle against r²SCAN's triplet and, if that lay under 2.5 eV above, against a start with opposite spins. Warnings about magnetism can come from those. A charged cell has a uniform background, and no correction, which would nearly cancel in a barrier. There is no zero-point, thermal, spin–orbit or added dispersion term.", "known_errors": "Against measured barriers of interstitials, r²SCAN missed 13 in covalent semiconductors, mostly silicon, by 0.11 eV on average (at worst 0.75 too low); 5 of H, Li and He in TiO₂, SnO₂ and In₂O₃ by 0.42 eV on average (at worst 1.15 too low); and 10 loosely measured ones, most in nitrides, by 0.43 eV on average (at worst 1.15 too low). HSE06 did about as well. None was of a halogen or in HfO₂, ZrO₂ or Al₂O₃, and a measured barrier can include trapping or be along a harder direction. The search can miss a lower form or path. A second one, with other random starts and twice the effort, moved 3 of 97 barriers by over 0.1 eV. VASP, on the same structures, came within 0.02 eV of 18 r²SCAN barriers of closed-shell defects in hosts with a gap, on average, and 0.11 at worst.", "doubts": ["Some of these results are doubtful; see the notes after them."], "migration_barrier_eV": {"r2SCAN": 1.4, "HSE06": 1.34}, "r2SCAN_barrier_is_for_travel": "within the (0 0 1) plane", "directions": {"about": "These are r²SCAN's as relaxed, and those by extent count from form A. Directions and planes are in the conventional cell, and stand for their equivalents, which together may span more dimensions than one path does. All but the lowest had a lighter search, and so are upper bounds.", "r2SCAN_barriers_by_extent_of_travel_eV": {"within the (0 0 1) plane": 1.39, "in all three dimensions": 2.61}}, "path": {"about": "Structures and energies here are r²SCAN's as relaxed, before the final single points, and energies count from form A. A letter stands for all of a form's copies by symmetry, and a hop may be taken either way. Up to five of the lowest forms are listed, with those on the path. Other atoms than those named may lie well off their sites.", "forms": {"A": {"r2SCAN_energy_eV": 0.0, "is": "Na between the sites. Nearest to the guest are 6 N at 2.10 to 2.29 Å, 3 Al at 2.20 Å and at least 3 Al at 2.51 Å."}, "B": {"r2SCAN_energy_eV": 0.38, "is": "Na between the sites. Nearest to the guest are 5 N at 2.06 to 2.26 Å, 5 Al at 2.29 to 2.49 Å and 1 N at 2.50 Å."}, "C": {"r2SCAN_energy_eV": 2.12, "is": "Na 0.6 Å from a site of Al, with a displaced Al atom 2.2 Å from it. Nearest to the guest are 1 N at 1.97 Å, 2 N at 2.18 Å and 1 Al at 2.23 Å."}}, "hops": [{"hop": 1, "between": ["B", "A"], "largest_moves": "Al by 0.7 Å", "r2SCAN_energies_along_it_eV": [0.38, 0.38, 0.33, 0.12, 0.0]}, {"hop": 2, "between": ["B", "B"], "largest_moves": "Na by 2.6 Å", "r2SCAN_energies_along_it_eV": [0.38, 0.54, 1.13, 1.39, 1.13, 0.54, 0.38], "is_the_highest": true}], "a_sequence_of_hops_that_repeats": [1, 2, 1], "at_the_highest_saddle": "Nearest to the guest are 1 N at 1.95 Å, 1 Al at 2.08 Å and 1 N at 2.25 Å."}, "r2SCAN_as_relaxed_by_sites_in_the_supercell_eV": {"96": 0.99, "300": 1.39, "96, for the larger cell's form and saddle": 0.99}, "structures": {"about": "The cells are the host's r²SCAN ones. The atoms are those within 4.5 Å of the guest, in Å from it, as r²SCAN relaxed them. The saddle needn't lie beside the lowest form.", "space_group": "P6_3mc (186)", "conventional_cell_ang": [[3.107, 0.0, 0.0], [-1.553, 2.69, 0.0], [0.0, 0.0, 4.978]], "supercell_ang": [[0.0, 0.0, 14.935], [15.533, 0.0, 0.0], [-7.767, 13.452, 0.0]], "lowest_form": ["Na 0.00 0.00 0.00", "N 1.58 -0.91 1.03", "N -1.58 -0.91 1.03", "N 0.00 1.83 1.03", "Al -1.71 -0.99 -0.97", "Al 0.00 1.98 -0.97", "Al 1.71 -0.99 -0.97", "N 0.00 -1.78 -1.44", "N 1.54 0.89 -1.44", "N -1.54 0.89 -1.44", "Al 0.00 -1.86 1.69", "Al 1.61 0.93 1.69", "Al -1.61 0.93 1.69", "Al 3.11 1.80 -0.86", "Al 0.00 -3.60 -0.86", "Al -3.11 1.80 -0.86", "N 3.13 1.80 1.04", "N 0.00 -3.61 1.04", "N -3.13 1.80 1.04", "Al 0.00 -1.80 -3.36", "Al 1.56 0.90 -3.36", "Al -1.56 0.90 -3.36", "Al 3.13 -1.81 1.64", "Al -3.13 -1.81 1.64", "Al 0.00 3.61 1.64", "N 0.00 -1.80 3.55", "N 1.56 0.90 3.55", "N -1.56 0.90 3.55", "N 3.20 -1.85 -1.50", "N -3.20 -1.85 -1.50", "N 0.00 3.69 -1.50", "N 1.56 -0.90 -3.92", "N -1.56 -0.90 -3.92", "N 0.00 1.81 -3.92"], "highest_saddle": ["Na 0.00 0.00 0.00", "N 0.20 -0.11 1.94", "Al 0.21 -0.12 -2.06", "N -1.37 0.79 -1.60", "N 1.74 0.78 -1.57", "N 0.19 -1.90 -1.57", "Al -1.43 0.82 1.92", "Al 1.81 0.81 1.87", "Al 0.20 -1.97 1.87", "Al -1.36 2.57 -0.87", "Al -2.90 -0.11 -0.87", "N -1.35 2.52 1.06", "N -2.86 -0.09 1.06", "Al 1.74 2.56 -0.85", "Al -1.35 -2.79 -0.85", "N 1.74 2.53 1.06", "N -1.32 -2.77 1.06", "Al 3.28 -0.11 -0.85", "Al 1.74 -2.79 -0.85", "N 3.27 -0.10 1.06", "N 1.72 -2.78 1.06", "N 0.19 3.46 -1.45", "N -2.90 -1.90 -1.45", "Al 0.20 3.45 1.66", "Al -2.89 -1.90 1.67", "N 0.20 -0.12 -3.90", "Al -1.52 0.88 -3.52", "Al 0.20 -0.12 4.00", "N 3.29 -1.90 -1.44", "Al 1.91 0.88 -3.51", "Al 0.19 -2.10 -3.51", "N -1.46 0.84 3.76", "Al 3.29 -1.90 1.67", "N 1.86 0.84 3.73", "N 0.20 -2.03 3.73"]}, "notes_on_the_results": {"doubts": ["r²SCAN's barrier changed by +0.40 eV from the smaller supercell to the larger, so it may not be converged in the cell's size."]}, "warnings_in_any_run_including_those_set_aside": {"cutoff_below_recommended": "The cutoff of 420 eV is below the recommended 500 eV.", "neb_end_point": "The first end point is at least 0.163 eV higher than another geometry on the same side of the energy maximum, so the barrier from this end point is underestimated.", "lost_moment": "An atom or the cell lost its initial magnetic moment."}, "run_times": ["a first look at one charge, with several r²SCAN relaxations side by side, in our DFT code (97 atoms): 96 s on 16 vCPUs (AMD EPYC).", "a stretch of the search, which is many r²SCAN relaxations and elastic bands, in our DFT code, 2 runs (97 to 301 atoms): 2,467 to 2,873 s each on 16 vCPUs (AMD EPYC).", "r²SCAN single point, in our DFT code, 2 runs (97 atoms): 17 s each on 16 vCPUs (AMD EPYC).", "r²SCAN single point, at the higher cutoff and on the finer mesh, in our DFT code, 2 runs (301 atoms): 40 to 48 s each on 16 vCPUs (AMD EPYC).", "relaxations in r²SCAN and then in HSE06, in our DFT code (97 atoms): 45 s on 16 vCPUs (AMD EPYC).", "elastic bands in r²SCAN and then in HSE06, with their ends' relaxations, in our DFT code (97 atoms): 210 s on 16 vCPUs (AMD EPYC).", "HSE06 single point, in our DFT code (97 atoms): 37 s on 16 vCPUs (AMD EPYC).", "r²SCAN single points that test a closed shell against spin-polarised states, in our DFT code, 3 runs (97 to 301 atoms): 36 to 124 s each on 16 vCPUs (AMD EPYC)."]}